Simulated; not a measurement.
{"formula": "La6P3OS2", "space_group": "C2/m", "property": "relaxed structure and formation energy", "method": {"name": "r²SCAN+rVV10", "program": "dft"}, "notes": ["A learned potential took the relaxation's first steps, and DFT finished it. No distortion of lower symmetry was looked for, except any that an order of spins or orbitals brings, so the crystal may be unstable against one.", "The hull is built from a list of measured and predicted phases of these elements, in the same method. Most of those were relaxed by a learned potential and then loosely by DFT, which in a few left the potential's cell as it was.", "The states at the Fermi level are averaged over about 0.1 eV.", "A label such as La1 counts that element's sites, in the structure's order.", "Our list of phases has no other structure of this formula, so none was compared."], "values": {"formation_energy_eV_per_atom": -2.221, "energy_above_hull_meV_per_atom": 80, "cohesive_energy_eV_per_atom": 5.97, "band_gap_eV": 0.0, "states_at_fermi_level_per_eV_per_atom": 0.35, "unenhanced_sommerfeld_coefficient_mJ_per_K2_per_mol_of_atoms": 0.83, "density_g_per_cm3": 5.58, "volume_Å3_per_atom": 24.97, "magnetic_order": "none", "dimensions_of_bonding": 3, "is_polar": false, "nearest_neighbours_Å": {"La–O": 2.76, "La–P": 2.9, "La–S": 2.93}, "neighbours": {"La1": "1 O at 2.76 Å, 3 P (2 at 2.91 and 1 at 3.03 Å) and 2 S at 2.94 Å [LaOP₃S₂ octahedron, angles 87 to 94°]", "La2": "3 P (1 at 2.90 and 2 at 2.91 Å) and 3 S (2 at 2.95 and 1 at 2.96 Å) [LaP₃S₃ octahedron]", "La3": "2 O at 2.83 Å, 3 P (1 at 2.92 and 2 at 3.02 Å) and 1 S at 2.93 Å [LaO₂P₃S octahedron, angles 87 to 94°]", "P1": "6 La (2 at 2.90 and 4 at 3.02 Å)", "P2": "6 La (4 at 2.91, 1 at 2.92 and 1 at 3.03 Å)", "O": "6 La (2 at 2.76 and 4 at 2.83 Å)", "S": "6 La at 2.93 to 2.96 Å"}, "shortest_distances_of_other_pairs_Å": {"La–La": 3.85}, "lowest_mixture_of_other_formulas": [{"formula": "La3P2S", "space_group": "Immm", "share_of_atoms": 0.5, "formation_energy_eV_per_atom": -2.094, "structure_is_from": "Alexandria"}, {"formula": "La2PS", "space_group": "R-3m", "share_of_atoms": 0.333, "formation_energy_eV_per_atom": -2.199, "structure_is_by_analogy": true}, {"formula": "LaO", "space_group": "Fm-3m", "share_of_atoms": 0.167, "formation_energy_eV_per_atom": -3.13, "structure_is_from": "the Materials Project"}], "energy_above_that_mixture_meV_per_atom": 80}, "structure": {"cell": {"a": 17.93, "b": 4.153, "c": 8.245, "beta": 102.53}, "sites": [["La", "4i", 0.1579, 0, 0.5766], ["La", "4i", 0.1659, 0, 0.0868], ["La", "4i", 0.4979, 0, 0.7323], ["P", "2a", 0, 0, 0], ["P", "4i", 0.331, 0, 0.6638], ["O", "2c", 0, 0, 0.5], ["S", "4i", 0.3352, 0, 0.1678]], "relaxed_in": "r²SCAN+rVV10", "before_relaxation": {"source": "a calculated one from the Alexandria database", "space_group": "C2/m", "cell": {"a": 17.984, "b": 4.158, "c": 8.268, "beta": 102.73}, "sites": [["La", "4i", 0.1582, 0, 0.5763], ["La", "4i", 0.1659, 0, 0.0869], ["La", "4i", 0.4978, 0, 0.7342], ["P", "2a", 0, 0, 0], ["P", "4i", 0.331, 0, 0.6639], ["O", "2c", 0, 0, 0.5], ["S", "4i", 0.3353, 0, 0.1682]]}}, "notes_on_the_results": {"notes": ["Through its 3 P, 1 O and 2 S, La1 shares edges with 12 La, and corners with 6 La (La–O/P/S–La 175 to 180°). Through its 3 P and 3 S, La2 shares edges with 12 La, and corners with 6 La (La–P/S–La 175 to 180°). Through its 3 P, 2 O and 1 S, La3 shares edges with 12 La, and corners with 6 La (La–O/S/P–La 177 to 180°).", "The formation energy is relative to double hcp La, black P (measured enthalpies usually start from red P or else from white P, which lies higher), O₂ molecules and orthorhombic S₈.", "No lower state came from starting with parallel spins."], "on_the_method": {"known_error": "On compounds with a large volume per atom in our tests, it missed measured formation enthalpies by 0.06 eV per atom and volumes by 1.7% on average. Its competing phases and elements may have used any of our builds. Put on one zero, their energies agreed within 0.13 meV per atom in nine of ten, but about one magnetic run in fifty ended in another state."}}, "run_times": {"relaxation_and_ground_state": ["The learned potential PET-MAD, first guess at the structure, which DFT may not use (12 atoms): 13 s on 4 vCPUs (AMD EPYC).", "r²SCAN+rVV10 single point (12 atoms, 36 k-points, spin-polarised): 18 s on 4 vCPUs (AMD EPYC).", "r²SCAN+rVV10 single point, 4 runs (12 atoms): from 6 s (120 k-points, light settings) to 13 s (120 k-points, spin-polarised, light settings) on 16 vCPUs, summing to 41 s.", "r²SCAN+rVV10 relaxation (12 atoms, 162 k-points, 4 steps): 16 s on 16 vCPUs (AMD EPYC).", "r²SCAN+rVV10 single point with band energies (12 atoms, 160 k-points, bands at 225 k-points): 19 s on 16 vCPUs (AMD EPYC).", "Together these used 22 vCPU-minutes."]}}